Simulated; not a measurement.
{"formula": "CaPtO3", "space_group": "Cmcm", "property": "the elastic constants, and the bulk, shear and Young's moduli, in a hybrid", "method": {"name": "small strains in a hybrid, starting from the crystal as relaxed in HSEsol", "program": "dft", "run_in": "HSEsol", "as_run": ["The DFT code strained the relaxed crystal in HSEsol. Its stresses are corrected for a coarse k-mesh by runs of r²SCAN."], "in_general": "The crystal is strained slightly along each independent direction, in the hybrid that relaxed it and its own magnetic order. Each cell's atoms are relaxed on a coarse k-mesh, and r²SCAN's change of stress on a fine one corrects for that, except in a magnetic or correlated insulator, or where a strain nearly closes r²SCAN's gap. The moduli are Hill's means at 0 K. The DFT code relaxes the crystal and each strained cell's atoms, and gives the stresses. Our own scripts combine them and fit the constants."}, "notes": ["The DFT code strained the relaxed crystal in HSEsol. Its stresses are corrected for a coarse k-mesh by runs of r²SCAN."], "values": {"bulk_modulus_in_GPa": 184, "shear_modulus_in_GPa": 87, "Young's_modulus_in_GPa": 226}, "structure": {"cell": {"a": 3.096, "b": 9.832, "c": 7.253}, "sites": [["Ca", "4c", 0, 0.25, 0.25], ["Pt", "4a", 0, 0, 0], ["O", "4c", 0, 0.9179, 0.25], ["O", "8f", 0, 0.3734, 0.5477]], "relaxed_in": "HSEsol", "starting_structure": "a measured one from the Crystallography Open Database"}, "notes_on_the_results": {"notes": ["Elastic constants in GPa (atoms relaxed under strains of about 1%, x along a and y in the plane of a and b): C₁₁ = 416, C₁₂ = 108, C₁₃ = 73.8, C₂₂ = 247, C₂₃ = 139, C₃₃ = 371, C₄₄ = 76.2, C₅₅ = 54.5, C₆₆ = 98.8.", "A polycrystal, by Hill's mean: bulk modulus 184 GPa, shear modulus 87.4 GPa, Young's modulus 226 GPa, Poisson's ratio 0.30.", "Held at HSEsol's lattice and not its own, and with its atoms relaxed, r²SCAN gives a bulk modulus of 200 GPa and a shear modulus of 87.3 GPa."]}, "run_times": {"this_calculation": ["r²SCAN relaxation in a fixed cell for the elastic constants (10 atoms, 160 k-points, 4 steps): 10 s on 4 vCPUs (AMD EPYC).", "r²SCAN relaxation in a fixed cell for the elastic constants, 6 runs (10 atoms, 160 k-points, 4 steps): 6 to 10 s each on 16 vCPUs, summing to 46 s.", "HSEsol relaxation in a fixed cell for the elastic constants, 6 runs (10 atoms, 48 k-points): from 39 s (3 steps) to 3.5 min (5 steps) on 16 vCPUs, summing to 9.2 min.", "r²SCAN single point for the elastic constants, 12 runs (10 atoms): from 4 s (48 k-points) to 8 s (160 k-points) on 4 vCPUs (AMD EPYC), summing to 72 s.", "Together these used 2.8 vCPU-hours."]}}